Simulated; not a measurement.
{"formula": "Fe11Si5", "space_group": "Pm-3m", "property": "relaxed structure and formation energy", "method": {"name": "r²SCAN", "program": "dft", "known_error": "On magnetic metals in our tests, it missed measured formation enthalpies by 0.08 eV per atom and volumes by 2% on average. Its competing phases and elements may have used one too. Put on one zero, their energies agreed within 0.13 meV per atom in nine of ten, but about one magnetic run in fifty ended in another state."}, "notes": ["A learned potential took the relaxation's first steps, and DFT finished it. No distortion of lower symmetry was looked for, except any that an order of spins or orbitals brings, so the crystal may be unstable against one.", "The hull is built from a list of measured and predicted phases of these elements, in the same method. Most of those were relaxed by a learned potential and then loosely by DFT, which in a few left the potential's cell as it was.", "In our tests the cohesive energies of 22 transition metals missed by 0.4 eV per atom on average, and a compound carries its elements' errors in proportion.", "The states at the Fermi level are averaged over about 0.1 eV.", "A label such as Fe1 counts that element's sites, in the structure's order.", "The formation energy is relative to ferromagnetic bcc Fe and diamond Si.", "Our list of phases has no other structure of this formula, so none was compared.", "r²SCAN puts the magnetic metals Cr, Fe and Co too low in energy beside many of their compounds, so one that has been made can seem unstable, most of all where that element is among its competing phases. In our tests, the formation energies of CoSb, Co₂P, Zr₂Co, HfCo₂, FeGe, FeSi and Cr₃Si lay about 0.1 to 0.2 eV per atom above measured ones, but those of Pt's alloys with Cr or Fe (CrPt₃, FePt, FePt₃ and Fe₃Pt) lay about as far below.", "r²SCAN can give a metal moments that are too large, or that the real one lacks, and can choose the wrong order."], "caution": "Some of these results are doubtful; see the notes after them.", "structure": {"cell": {"a": 5.536}, "sites": [["Fe", "3c", 0, 0.5, 0.5], ["Fe", "8g", 0.2471, 0.2471, 0.2471], ["Si", "1a", 0, 0, 0], ["Si", "1b", 0.5, 0.5, 0.5], ["Si", "3d", 0.5, 0, 0]], "relaxed_in": "r²SCAN", "before_relaxation": {"source": "a calculated one from the Materials Project", "space_group": "Pm-3m", "cell": {"a": 5.532}, "sites": [["Fe", "3c", 0, 0.5, 0.5], ["Fe", "8g", 0.2472, 0.2472, 0.2472], ["Si", "1a", 0, 0, 0], ["Si", "1b", 0.5, 0.5, 0.5], ["Si", "3d", 0.5, 0, 0]]}}, "values": {"formation_energy_eV_per_atom": -0.168, "energy_above_hull_meV_per_atom": 64, "cohesive_energy_eV_per_atom": 4.83, "band_gap_eV": 0.0, "states_at_fermi_level_per_eV_per_atom": 0.53, "unenhanced_sommerfeld_coefficient_mJ_per_K2_per_mol_of_atoms": 1.25, "density_g_per_cm3": 7.39, "volume_Å3_per_atom": 10.6, "magnetic_order": "ferromagnetic", "kind_of_order_is_decided_in_this_method": false, "net_moment_μB_per_formula_unit": 15.88, "dimensions_of_bonding": 3, "is_polar": false, "nearest_neighbours_Å": {"Fe–Si": 2.37, "Fe–Fe": 2.41}, "neighbours": {"Fe1": "8 Fe at 2.41 Å and 6 Si at 2.77 Å", "Fe2": "5 Si (1 at 2.37, 3 at 2.39 and 1 at 2.42 Å) and 9 Fe (3 at 2.41, 3 at 2.74 and 3 at 2.80 Å)", "Si1": "8 Fe at 2.37 Å and 6 Si at 2.77 Å", "Si2": "14 Fe (8 at 2.42 and 6 at 2.77 Å)", "Si3": "12 Fe (8 at 2.39 and 4 at 2.77 Å) and 2 Si at 2.77 Å"}, "lowest_mixture_of_other_formulas": [{"formula": "Fe3Si", "space_group": "Pm-3n", "share_of_atoms": 0.75, "formation_energy_eV_per_atom": -0.217, "structure_is_from": "our own calculations"}, {"formula": "FeSi", "space_group": "P2_13", "share_of_atoms": 0.25, "formation_energy_eV_per_atom": -0.276, "structure_is_from": "the Materials Project"}], "energy_above_that_mixture_meV_per_atom": 64}, "notes_on_the_results": {"notes": ["The Fe₃Si in the mixture lies 15 meV per atom below a measured form, which is in space group Fm-3m (COD 9015475).", "The relaxed crystal is itself among the listed phases, one from the Materials Project, and the Materials Project or the COD lists a sample in its space group.", "The magnetic order is undecided, since the lowest states are too close to rank with confidence."]}, "run_times": {"relaxation_and_ground_state": ["r²SCAN single point, 8 runs (16 atoms): from 7 s (54 k-points, spin-polarised) to 36 s (256 k-points, spin-polarised, light settings) on 4 vCPUs (AMD EPYC), summing to 2.6 min.", "r²SCAN single point, 5 runs (spin-polarised): from 12 s to 17 s (both of those: 32 atoms, 128 k-points, light settings) on 16 vCPUs, summing to 67 s.", "r²SCAN relaxation, 5 runs (spin-polarised): from 10 s (16 atoms, 256 k-points, 5 steps) to 56 s (32 atoms, 5×5×5 k-mesh, 7 steps) on 16 vCPUs, summing to 2.3 min.", "r²SCAN single point, 3 runs (16 atoms, 256 k-points, spin-polarised, light settings): 3.3 to 4.0 min each on 4 vCPUs (AMD EPYC), summing to 11 min.", "r²SCAN single point, 9 runs (spin-polarised): from 32 s to 4.4 min (both of those: 32 atoms, 128 k-points, light settings) on 16 vCPUs, summing to 18 min.", "r²SCAN single point with band energies (16 atoms, 686 k-points, bands at 68 k-points, spin-polarised): 17 s on 16 vCPUs (AMD EPYC).", "Together these used 6.6 vCPU-hours."]}}